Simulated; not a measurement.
{"formula": "CuMoO4", "space_group": "P-1", "property": "core-level binding energy in X-ray photoemission", "of": {"line": "O 1s"}, "method": {"name": "HSE06 without the valence electrons' spin–orbit coupling, with a core electron taken out of one atom in a supercell of 48 atoms, and the valence electrons relaxed (ΔSCF)", "program": "dft", "known_error": "In our tests without moments, this calculation in HSE06 missed 25 measured lines of B to Ti by 0.45 eV on average, mostly on the low side."}, "notes": ["The spins were started in the crystal's antiferromagnetic order.", "Counted from the valence band's top, an energy tells as much of that top as of the atom's charge, and a spectrum that is counted from the Fermi level would lie higher.", "The sites of O are numbered as the structure lists them, and a value without a site is the mean over its atoms.", "The energies are the calculation's own, with no measured line to set their scale. In the supercell, the DFT code's search for a lower state of the electrons was off. Satellites, vibrations and surfaces are left out.", "The remaining notes are on the crystal's structure and ground state.", "A non-collinear magnetic order, of which none was calculated, may be lower.", "r²SCAN can choose the wrong magnetic order, or give one to a crystal that really has none."], "caution": "The crystal's structure or ground state is in some doubt; see the notes after the results.", "values": {"binding_energy_from_the_valence_band_top_eV": 526.8, "binding_energy_from_the_valence_band_top_by_site_eV": {"O1": 526.81, "O2": 527.12, "O3": 526.72, "O4": 526.54}, "counted_from": "the valence band's top"}, "structure": {"cell": {"a": 4.743, "b": 4.86, "c": 5.881, "alpha": 88.53, "beta": 80.57, "gamma": 86.95}, "sites": [["Cu", "2i", 0.011, 0.2476, 0.3465], ["Mo", "2i", 0.464, 0.2565, 0.8247], ["O", "2i", 0.2337, 0.9027, 0.3795], ["O", "2i", 0.2482, 0.4317, 0.6466], ["O", "2i", 0.2807, 0.9543, 0.9085], ["O", "2i", 0.2885, 0.4261, 0.1225]], "relaxed_in": "r²SCAN", "starting_structure": "a measured one from the Crystallography Open Database"}, "ground_state": {"method": "r²SCAN", "program": "dft", "energy_above_hull_meV_per_atom": 0, "magnetic_order": "antiferromagnetic"}, "notes_on_the_results": {"notes": ["The same calculation in plain r²SCAN gives a mean of 528.60 eV. Part of that difference is the core's own, and alike in all of the element's crystals.", "The hole leaves the supercell charged. The DFT code adds 0.39 eV for its periodic images, with the electrons' permittivity of 5.1 to 7.4 that it gives in PBEsol+U.", "The remaining notes are on the crystal's structure and ground state.", "Without a U, the gap in r²SCAN of a compound with moments on an open d shell can be several times too narrow."]}, "run_times": {"this_property": ["HSE06 single point (24 atoms, 54 k-points, spin-polarised): 12 min on 16 vCPUs (AMD EPYC).", "PBEsol+U DFPT permittivity and Born charges with their ground state (24 atoms, 72 k-points, 288-point k-mesh for the field's response in a reduced basis, spin-polarised): 5.8 min on 32 vCPUs (AMD EPYC).", "pydefect, image-charge correction: 2 s on 4 vCPUs (Intel Xeon).", "HSE06 ΔSCF core-level binding energy from a ground state and a core-hole run, 4 runs (48 atoms, 3×3×3 k-mesh, spin-polarised): 40 to 50 min each on 32 vCPUs (AMD EPYC), summing to 2.9 h.", "r²SCAN single point (24 atoms, 54 k-points, spin-polarised): 10 s on 16 vCPUs (AMD EPYC).", "r²SCAN ΔSCF core-level binding energy from a ground state and a core-hole run, 4 runs (48 atoms, 3×3×3 k-mesh, spin-polarised): 1.9 to 2.6 min each on 16 vCPUs (AMD EPYC), summing to 8.7 min.", "Together these used 102 vCPU-hours."]}}